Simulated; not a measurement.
{"formula": "La2PdAu3", "space_group": "Pmm2", "property": "Mössbauer parameters", "of": {"nucleus": "197Au"}, "method": {"name": "r²SCAN", "program": "dft", "known_error": "Those of linear gold(I) were 11 to 38% too small, and those of square-planar gold(III) up to 1.9 mm/s off, most of all where the measured one is near zero."}, "notes": ["Spin–orbit coupling is left out, which can move the gradients at and beside Au. In our tests it moved some heavy elements' by next to nothing, and Bi's in Bi₂Se₃ by over half.", "The line was fitted to shifts from −1.47 to +2.45 mm/s, so one outside that range may be further off."], "structure": {"cell": {"a": 3.771, "b": 4.438, "c": 8.616}, "sites": [["La", "1a", 0, 0, 0], ["La", "1b", 0, 0.5, 0.4814], ["Pd", "1c", 0.5, 0, 0.3394], ["Au", "1c", 0.5, 0, 0.6509], ["Au", "1d", 0.5, 0.5, 0.1579], ["Au", "1d", 0.5, 0.5, 0.8367]], "relaxed_in": "r²SCAN", "starting_structure": "a calculated one from the Alexandria database"}, "values": {"sites": {"Au1": {"isomer_shift_mm_per_s": null, "quadrupole_splitting_mm_per_s": 3.63, "Vzz_1e21_V_per_m2": 31.4, "asymmetry": 0.75, "Vzz_axis": "along a"}, "Au2": {"isomer_shift_mm_per_s": null, "quadrupole_splitting_mm_per_s": 3.73, "Vzz_1e21_V_per_m2": 33.3, "asymmetry": 0.6, "Vzz_axis": "along a"}, "Au3": {"isomer_shift_mm_per_s": null, "quadrupole_splitting_mm_per_s": 3.44, "Vzz_1e21_V_per_m2": 30.0, "asymmetry": 0.72, "Vzz_axis": "along a"}}}, "ground_state": {"method": "r²SCAN", "program": "dft", "energy_above_hull_meV_per_atom": 22, "magnetic_order": "none"}, "notes_on_the_results": {"notes": ["The parameters are for atoms at rest. Velocities are for the γ ray of 77.3 keV. The splitting has the sign of eQVzz, for the ground level's tabulated quadrupole moment Q of +547 mb (Stone, IAEA, INDC(NDS)-0833, 2021). A site's number counts its element's sites in the structure's order.", "At Au1 the isomer shift comes out as +5.31 mm/s.", "At Au2 the isomer shift comes out as +5.82 mm/s.", "At Au3 the isomer shift comes out as +5.21 mm/s.", "By Löwdin's projections in the DFT code, Au1's d orbitals hold 9.67 electrons, and dxy + dx²−y² − (dxz + dyz)/2 − dz² is −0.03, with z along the axis of Vzz; Au2's d orbitals hold 9.64 electrons, and dxy + dx²−y² − (dxz + dyz)/2 − dz² is −0.01, with z along the axis of Vzz; Au3's d orbitals hold 9.66 electrons, and dxy + dx²−y² − (dxz + dyz)/2 − dz² is −0.02, with z along the axis of Vzz. These counts move charge from anions to cations, so they compare only between sites with like neighbours, and to about 0.03 electron. A positive imbalance makes Vzz more positive, but uneven p orbitals, which aren't counted, often outweigh it.", "The isomer shift is against a source in Pt, from the density at the nucleus by a straight line that is fitted to the measured shifts of 12 sites. It misses those by nearly a fifth of their range, so the shift isn't given as a value."]}, "run_times": {"this_property": ["r²SCAN single point with electric field gradients (6 atoms, 2,688 k-points): 3.0 min on 4 vCPUs (Intel Xeon).", "r²SCAN single point with electric field gradients on a coarser k-mesh as a check (6 atoms, 1,320 k-points): 1.8 min on 4 vCPUs (Intel Xeon).", "r²SCAN single point (6 atoms, 630 k-points): 45 s on 4 vCPUs (AMD EPYC).", "Together these used 22 vCPU-minutes."]}}